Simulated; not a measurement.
{"formula": "C10H12AgN7O3", "space_group": "P-1", "property": "Bader charges", "method": {"name": "r²SCAN+rVV10, with Bader's analysis of the density", "program": "our DFT code", "known_error": "In our tests on over 100 crystals, our DFT code's and VASP's mean charges of an element differed by 0.01 e in the median, and by about 0.3 e at most, in perchlorates, where our DFT code's match a calculation with all the electrons."}, "notes": ["Sites are numbered by element in the order of the structure's list, and are given only where an element's atoms differ by 0.05 e or more.", "A Bader charge is not an oxidation state: in a salt it's usually smaller, and in an alloy it also counts how the atoms share the space.", "Our own script averages the atoms' charges, and gives any maximum of the density on a bond between two like atoms of a non-metal or metalloid to those atoms.", "The remaining notes are on the crystal's structure and ground state.", "r²SCAN+rVV10 puts Cu's and Ag's filled d levels too high, so such a compound's gap is typically 0.6 to 1.1 eV too narrow, and can close."], "values": {"mean_charges_e": {"Ag": 0.63, "C": 0.62, "O": -0.58, "N": -0.98, "H": 0.15}, "charges_of_unlike_sites_e": {"C1": -0.01, "C2": 0.58, "C3": 1.64, "C4": 0.53, "C5": 0.52, "C6": 0.38, "C7": 1.63, "C8": 0.39, "C9": -0.01, "C10": 0.56, "O1": -0.6, "O2": -0.6, "O3": -0.55, "N1": -1.29, "N2": -1.29, "N3": 0.87, "N4": -1.31, "N5": -1.29, "N6": -1.29, "N7": -1.28, "H1": 0.12, "H2": 0.07, "H3": 0.47, "H4": 0.11, "H5": 0.11, "H6": 0.46, "H7": 0.05, "H8": 0.12, "H9": 0.04, "H10": 0.06, "H11": 0.09, "H12": 0.08}, "mean_basin_volumes_Å3": {"Ag": 20.6, "C": 8.9, "O": 15.7, "N": 12.4, "H": 5.5}}, "structure": {"cell": {"a": 8.719, "b": 9.079, "c": 9.661, "alpha": 69.99, "beta": 84.59, "gamma": 61.75}, "sites": [["Ag", "2i", 0.1706, 0.2229, 0.0902], ["C", "2i", 0.0785, 0.2442, 0.5354], ["C", "2i", 0.0752, 0.7683, 0.4383], ["C", "2i", 0.0794, 0.8012, 0.6612], ["C", "2i", 0.1508, 0.2248, 0.4051], ["C", "2i", 0.3224, 0.3524, 0.8053], ["C", "2i", 0.3416, 0.7853, 0.7485], ["C", "2i", 0.3774, 0.0657, 0.8499], ["C", "2i", 0.4204, 0.7677, 0.8905], ["C", "2i", 0.434, 0.3418, 0.6932], ["C", "2i", 0.4774, 0.8216, 0.3277], ["O", "2i", 0.0962, 0.7849, 0.0773], ["O", "2i", 0.1353, 0.5399, 0.0538], ["O", "2i", 0.2684, 0.5293, 0.2391], ["N", "2i", 0.0742, 0.2017, 0.3063], ["N", "2i", 0.1548, 0.7901, 0.5347], ["N", "2i", 0.1675, 0.6168, 0.1254], ["N", "2i", 0.1632, 0.8143, 0.7623], ["N", "2i", 0.2947, 0.2158, 0.8857], ["N", "2i", 0.3426, 0.9312, 0.9238], ["N", "2i", 0.4951, 0.0412, 0.7482], ["H", "2i", 0.1368, 0.7598, 0.3363], ["H", "2i", 0.1395, 0.2663, 0.6132], ["H", "2i", 0.1101, 0.8186, 0.8603], ["H", "2i", 0.2725, 0.2285, 0.376], ["H", "2i", 0.255, 0.4703, 0.8368], ["H", "2i", 0.2414, 0.955, 0.9887], ["H", "2i", 0.3466, 0.8947, 0.6576], ["H", "2i", 0.379, 0.8435, 0.4073], ["H", "2i", 0.4075, 0.6668, 0.9851], ["H", "2i", 0.4223, 0.6638, 0.7228], ["H", "2i", 0.4558, 0.4529, 0.6294], ["H", "2i", 0.4403, 0.2762, 0.1202]], "relaxed_in": "r²SCAN+rVV10", "starting_structure": "a measured one from the Crystallography Open Database"}, "ground_state": {"method": "r²SCAN+rVV10", "program": "our DFT code", "energy_above_hull_meV_per_atom": 317, "magnetic_order": "none"}, "notes_on_the_results": {"notes": ["The remaining notes are on the crystal's structure and ground state.", "Its volume ends 6% smaller than in the measured structure from which it began. The calculation leaves out thermal and zero-point expansion."]}, "run_times": {"this_property": ["Our DFT code, r²SCAN+rVV10 single point with Bader charges (66 atoms, 64 k-points): 34 s on 16 vCPUs (AMD EPYC)."]}}